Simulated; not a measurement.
{"material": "TaTe₂ on SiGe(110)", "family": "metallic compounds on silicon and germanium", "design": {"semiconductor": "SiGe", "face": "(110)", "contact": "TaTe2"}, "name": "TaTe₂ on SiGe(110)", "semiconductor": "SiGe", "semiconductor_face": "(110)", "contact": "TaTe2", "contact_structure": "relaxed from COD 2310358", "contact_space_group": "C2/m", "spin": "none, so any magnetic order is left out", "terminating_element": null, "segregated_element": null, "method": "Periodic cells of alternating semiconductor and contact, each with two interfaces and its own orientation of the contact, which takes the strain. The learned potential PET-MAD chose each cell's endings and arrangement. Our DFT code then relaxed all but the semiconductor's middle in r²SCAN (PAW, 480 eV). A barrier joins r²SCAN's Fermi level to the bulk's HSE06 band edges through the electrostatic potential in that middle, with spin–orbit coupling in the valence edge. It and the interface energy are means of the cell's two interfaces. The interface energy is against the bulk semiconductor and the strained contact, whose strain energy is the learned potential's, at the chemical potentials given, which are in the middle of any range that is left free, and against the pure element for any added atoms. That with no reservoir has each cell at the potentials that favour it least, of those that the two crystals allow. A relaxation has settled once its forces are under 0.12 eV/Å and the next step promises under 0.03 eV, or once they are under 0.35 eV/Å and two steps have gained under 0.03 eV.", "check_against_measurements": {"summary": "This method failed its comparison with measurements on such contacts. Against published barriers of 12 compound contacts on Si and Ge, half of them sputtered nitrides and most with one reading, it was 0.30 eV off (root mean square). The difference between two contacts was 0.36 eV off, which is worse than the 0.26 eV of predicting none, and had the right sign in only 7 of 18 pairs that differ by 0.2 eV or more. Three of the nitrides, including the worst miss, had an amorphous layer at the interface, which the calculation lacks, but it fails without them too. SiGe and interface energies are unchecked. So these values are this method's, and aren't known to be a real contact's.", "properties": {}}, "notes": ["with one cell, the barrier is that of the arrangement found, and another search could give a different one", "every interface is clean and at 0 K; the search lets the outer 3 to 4 Å of each crystal mix, which for a reactive metal can take up most or all of the contact, as that may be only 11 Å thick", "the search is short and can miss the lowest arrangement, and the barriers have no image lowering or band bending", "the k-mesh is shifted to leave out the zone's centre, so states at a band's very edge aren't sampled; a negative barrier means that the Fermi level lies in the band, and its size is rough", "VASP supplied the band edges' small steps from the k-mesh to the true extrema, and the spin–orbit shift", "SiGe is an ordered crystal, which stands for the alloy with equal parts"], "caution": "Some of these results are doubtful; see the notes after them.", "electron_barrier_eV": 0.53, "hole_barrier_eV": 0.5, "hse06_band_gap_eV": 1.03, "interface_energy_J_per_m2": 0.96, "interface_energy_with_no_reservoir_J_per_m2": 0.96, "values_are": "means over the cells", "cells_without_a_result": 0, "barrier_standard_error_eV": 0.14, "barrier_standard_error_is": "from the 0.14 eV by which such a contact's cells usually scatter", "chemical_potentials_against_the_elements_eV": {"Si": 0.01, "Ge": 0.01, "Ta": -0.64, "Te": -0.31}, "cells": [{"contact_face": "(001)", "contact_strains_percent": [2.9, 0.2], "area_angstrom2": 87.0, "formula": "Ge52Si52Ta21Te42", "electron_barrier_eV": 0.53, "hole_barrier_eV": 0.5, "interface_energy_J_per_m2": 0.96, "k_mesh": [4, 4, 1], "largest_force_eV_per_angstrom": 0.17, "relaxation_settled": false, "thickest_mixed_layer_angstrom": 0.0, "contact_atoms": 63, "contact_atoms_over_3.6_angstrom_from_the_semiconductors": 45, "structure_from_the_learned_potential": {"lattice_angstrom": [[7.841, 5.545, 0.0], [-7.841, 5.545, 0.0], [1.936, 3.654, 46.042]], "species": ["Te", "Te", "Te", "Ta", "Ta", "Ta", "Ta", "Ta", "Ta", "Te", "Te", "Te", "Te", "Te", "Te", "Si", "Si", "Si", "Ge", "Si", "Ge", "Ge", "Ge", "Ge", "Si", "Ge", "Ge", "Si", "Si", "Ge", "Si", "Si", "Si", "Ge", "Si", "Si", "Ge", "Ge", "Ge", "Si", "Si", "Si", "Si", "Ge", "Ge", "Ge", "Ge", "Si", "Si", "Si", "Si", "Ge", "Ge", "Ge", "Ge", "Si", "Si", "Si", "Si", "Ge", "Ge", "Ge", "Ge", "Si", "Si", "Si", "Si", "Ge", "Ge", "Ge", "Ge", "Si", "Si", "Si", "Si", "Ge", "Ge", "Ge", "Ge", "Si", "Si", "Si", "Si", "Ge", "Ge", "Ge", "Ge", "Si", "Si", "Si", "Si", "Ge", "Ge", "Ge", "Ge", "Ge", "Ge", "Ge", "Si", "Si", "Ge", "Si", "Si", "Si", "Ge", "Si", "Si", "Ge", "Ge", "Si", "Ge", "Ge", "Ge", "Ge", "Si", "Ge", "Si", "Si", "Si", "Te", "Te", "Te", "Te", "Te", "Te", "Ta", "Ta", "Ta", "Ta", "Ta", "Ta", "Te", "Te", "Te", "Te", "Te", "Te", "Te", "Te", "Te", "Te", "Te", "Te", "Ta", "Ta", "Ta", "Te", "Te", "Te", "Ta", "Ta", "Ta", "Te", "Te", "Te", "Ta", "Ta", "Ta", "Te", "Te", "Te", "Te", "Te", "Te", "Te", "Te", "Te"], "cartesian_positions_angstrom": [[0.227, 10.881, -17.038], [-0.005, 7.073, -17.035], [0.144, 3.482, -16.988], [-1.898, 9.092, -16.853], [-1.86, 1.619, -16.67], [-2.019, 5.181, -16.718], [-0.707, 10.61, -14.474], [-0.9, 3.576, -14.434], [-1.099, 7.217, -14.45], [1.371, 8.692, -14.335], [4.75, 3.557, -14.368], [5.077, 6.948, -14.055], [-3.073, 5.318, -14.08], [1.267, 1.656, -13.982], [0.986, 5.435, -13.631], [-1.97, 2.88, -11.913], [-1.687, 8.048, -11.876], [1.812, 8.696, -11.791], [-0.218, 9.97, -11.815], [1.928, 2.554, -11.675], [4.045, 3.734, -11.68], [-3.913, 4.259, -11.656], [0.118, 4.095, -11.571], [1.986, 6.983, -9.997], [3.926, 5.521, -10.0], [5.872, 6.969, -9.92], [-1.904, 6.932, -9.766], [-0.068, 11.098, -9.755], [0.042, 5.586, -9.723], [-5.904, 6.835, -9.686], [-3.876, 5.587, -9.705], [1.971, 8.289, -7.922], [-1.97, 2.767, -7.892], [3.928, 4.216, -7.915], [-1.967, 8.338, -7.838], [1.985, 2.789, -7.825], [-0.0, 9.687, -7.829], [0.015, 4.144, -7.811], [-3.916, 4.141, -7.808], [-3.921, 5.544, -5.867], [0.012, -0.002, -5.879], [-0.003, 5.552, -5.872], [3.923, 5.55, -5.904], [1.963, 6.938, -5.912], [-1.969, 6.937, -5.883], [5.892, 6.931, -5.906], [-5.869, 6.935, -5.873], [-1.96, 8.317, -3.921], [1.96, 2.772, -3.921], [1.96, 8.317, -3.921], [-1.96, 2.772, -3.921], [-3.921, 4.158, -3.921], [0.0, 9.703, -3.921], [0.0, 4.158, -3.921], [3.921, 4.158, -3.921], [0.0, 0.0, -1.96], [3.921, 5.545, -1.96], [-3.921, 5.545, -1.96], [0.0, 5.545, -1.96], [-1.96, 6.931, -1.96], [-5.881, 6.931, -1.96], [1.96, 6.931, -1.96], [5.881, 6.931, -1.96], [1.96, 2.772, 0.0], [-1.96, 2.772, 0.0], [-1.96, 8.317, 0.0], [1.96, 8.317, 0.0], [0.0, 9.703, 0.0], [3.921, 4.158, 0.0], [-3.921, 4.158, 0.0], [0.0, 4.158, 0.0], [3.921, 5.545, 1.96], [0.0, 5.545, 1.96], [-7.841, 5.545, 1.96], [-3.921, 5.545, 1.96], [-5.881, 6.931, 1.96], [5.881, 6.931, 1.96], [-1.96, 6.931, 1.96], [1.96, 6.931, 1.96], [-1.96, 2.772, 3.921], [1.96, 8.317, 3.921], [1.96, 2.772, 3.921], [-1.96, 8.317, 3.921], [3.921, 4.158, 3.921], [0.0, 4.158, 3.921], [0.0, 9.703, 3.921], [-3.921, 4.158, 3.921], [-0.014, 5.542, 5.879], [-3.921, 5.541, 5.868], [3.918, 5.547, 5.904], [0.002, 0.006, 5.872], [5.88, 6.936, 5.912], [1.952, 6.929, 5.905], [-5.87, 6.934, 5.88], [-1.971, 6.934, 5.874], [-3.922, 4.136, 7.807], [-0.013, 9.683, 7.808], [0.003, 4.138, 7.828], [-1.987, 8.33, 7.826], [1.966, 2.788, 7.835], [3.914, 4.211, 7.917], [1.97, 8.306, 7.891], [-1.97, 2.741, 7.921], [-3.967, 5.584, 9.701], [-1.937, 6.828, 9.686], [-0.049, 11.122, 9.719], [0.067, 5.547, 9.753], [-5.942, 6.92, 9.759], [1.973, 6.959, 9.914], [3.92, 5.516, 10.001], [5.856, 6.981, 9.997], [-0.116, 9.625, 11.564], [-3.922, 4.249, 11.647], [3.8, 3.717, 11.672], [-1.928, 8.084, 11.679], [0.224, 4.418, 11.812], [-1.808, 3.144, 11.798], [1.687, 2.492, 11.867], [1.973, 8.419, 11.901], [6.859, 5.434, 13.613], [-4.76, 5.308, 14.066], [2.758, 6.939, 14.041], [-1.261, 7.19, 13.984], [3.092, 3.552, 14.362], [-1.371, 3.134, 14.339], [1.103, 1.656, 14.44], [0.902, 9.121, 14.427], [0.706, 5.057, 14.469], [-5.827, 5.187, 16.704], [1.856, 7.168, 16.663], [1.923, 3.509, 16.85], [-0.153, 9.027, 16.965], [0.004, 1.525, 17.028], [-0.192, 5.314, 17.046], [-3.878, 7.134, 17.482], [3.926, 5.358, 17.52], [-3.86, 3.362, 17.448], [1.696, 7.162, 19.628], [-6.11, 5.22, 19.65], [1.764, 3.459, 19.739], [-1.973, 1.606, 20.282], [-2.03, 5.226, 20.312], [-2.155, 9.014, 20.298], [-4.113, 7.006, 20.4], [3.753, 5.44, 20.459], [-4.069, 3.364, 20.439], [-4.926, 7.134, 22.922], [2.631, 5.356, 22.909], [2.639, 8.925, 22.882], [4.881, 7.15, 22.982], [-2.947, 4.97, 23.021], [-2.97, 9.316, 22.996], [-0.997, 7.131, 23.126], [7.127, 5.331, 23.135], [-0.701, 3.376, 23.122], [-1.789, 6.958, 25.651], [6.046, 5.445, 25.608], [-1.803, 3.38, 25.585], [3.948, 7.16, 25.731], [-3.887, 5.211, 25.711], [4.119, 3.451, 25.712], [0.312, 1.617, 26.287], [0.232, 5.223, 26.411], [0.112, 8.952, 26.396], [-2.066, 7.014, 28.619], [5.839, 5.279, 28.525], [-2.002, 3.468, 28.538]]}, "structure_relaxed_in_r2scan": {"lattice_angstrom": [[7.841, 5.545, 0.0], [-7.841, 5.545, 0.0], [1.442, 3.718, 46.176]], "species": ["Te", "Te", "Te", "Ta", "Ta", "Ta", "Ta", "Ta", "Ta", "Te", "Te", "Te", "Te", "Te", "Te", "Si", "Si", "Si", "Ge", "Si", "Ge", "Ge", "Ge", "Ge", "Si", "Ge", "Ge", "Si", "Si", "Ge", "Si", "Si", "Si", "Ge", "Si", "Si", "Ge", "Ge", "Ge", "Si", "Si", "Si", "Si", "Ge", "Ge", "Ge", "Ge", "Si", "Si", "Si", "Si", "Ge", "Ge", "Ge", "Ge", "Si", "Si", "Si", "Si", "Ge", "Ge", "Ge", "Ge", "Si", "Si", "Si", "Si", "Ge", "Ge", "Ge", "Ge", "Si", "Si", "Si", "Si", "Ge", "Ge", "Ge", "Ge", "Si", "Si", "Si", "Si", "Ge", "Ge", "Ge", "Ge", "Si", "Si", "Si", "Si", "Ge", "Ge", "Ge", "Ge", "Ge", "Ge", "Ge", "Si", "Si", "Ge", "Si", "Si", "Si", "Ge", "Si", "Si", "Ge", "Ge", "Si", "Ge", "Ge", "Ge", "Ge", "Si", "Ge", "Si", "Si", "Si", "Te", "Te", "Te", "Te", "Te", "Te", "Ta", "Ta", "Ta", "Ta", "Ta", "Ta", "Te", "Te", "Te", "Te", "Te", "Te", "Te", "Te", "Te", "Te", "Te", "Te", "Ta", "Ta", "Ta", "Te", "Te", "Te", "Ta", "Ta", "Ta", "Te", "Te", "Te", "Ta", "Ta", "Ta", "Te", "Te", "Te", "Te", "Te", "Te", "Te", "Te", "Te"], "cartesian_positions_angstrom": [[0.002, 10.771, -16.863], [0.069, 7.017, -17.028], [0.047, 3.462, -16.894], [-2.048, 8.74, -16.847], [-2.026, 1.679, -16.721], [-2.05, 5.283, -16.67], [-0.821, 10.261, -14.274], [-0.972, 3.662, -14.332], [-1.114, 7.238, -14.413], [1.443, 8.61, -14.301], [4.558, 3.486, -14.407], [5.079, 6.85, -14.129], [-3.158, 5.324, -14.029], [1.09, 1.542, -13.907], [0.993, 5.401, -13.622], [-1.989, 2.894, -11.92], [-1.698, 8.019, -11.886], [1.792, 8.636, -11.733], [-0.211, 9.898, -11.683], [1.864, 2.544, -11.662], [4.024, 3.66, -11.61], [-3.946, 4.216, -11.599], [0.085, 4.104, -11.524], [1.977, 6.952, -9.94], [3.938, 5.522, -9.978], [5.88, 6.986, -9.919], [-1.94, 6.94, -9.756], [-0.062, 11.121, -9.705], [0.006, 5.596, -9.69], [-5.89, 6.841, -9.662], [-3.883, 5.573, -9.663], [1.966, 8.306, -7.9], [-1.962, 2.772, -7.887], [3.923, 4.211, -7.901], [-1.979, 8.333, -7.827], [1.989, 2.787, -7.805], [-0.015, 9.686, -7.809], [0.022, 4.141, -7.806], [-3.917, 4.13, -7.782], [-3.916, 5.545, -5.857], [0.01, -0.001, -5.871], [-0.006, 5.546, -5.868], [3.916, 5.551, -5.897], [1.953, 6.935, -5.908], [-1.967, 6.938, -5.878], [5.885, 6.929, -5.907], [-5.868, 6.928, -5.862], [-1.96, 8.317, -3.921], [1.96, 2.772, -3.921], [1.96, 8.317, -3.921], [-1.96, 2.772, -3.921], [-3.921, 4.158, -3.921], [0.0, 9.703, -3.921], [0.0, 4.158, -3.921], [3.921, 4.158, -3.921], [0.0, 0.0, -1.96], [3.921, 5.545, -1.96], [-3.921, 5.545, -1.96], [0.0, 5.545, -1.96], [-1.96, 6.931, -1.96], [-5.881, 6.931, -1.96], [1.96, 6.931, -1.96], [5.881, 6.931, -1.96], [1.96, 2.772, 0.0], [-1.96, 2.772, 0.0], [-1.96, 8.317, 0.0], [1.96, 8.317, 0.0], [0.0, 9.703, 0.0], [3.921, 4.158, 0.0], [-3.921, 4.158, 0.0], [0.0, 4.158, 0.0], [3.921, 5.545, 1.96], [0.0, 5.545, 1.96], [-7.841, 5.545, 1.96], [-3.921, 5.545, 1.96], [-5.881, 6.931, 1.96], [5.881, 6.931, 1.96], [-1.96, 6.931, 1.96], [1.96, 6.931, 1.96], [-1.96, 2.772, 3.921], [1.96, 8.317, 3.921], [1.96, 2.772, 3.921], [-1.96, 8.317, 3.921], [3.921, 4.158, 3.921], [0.0, 4.158, 3.921], [0.0, 9.703, 3.921], [-3.921, 4.158, 3.921], [-0.013, 5.544, 5.869], [-3.925, 5.547, 5.857], [3.919, 5.552, 5.897], [0.004, 0.002, 5.869], [5.884, 6.934, 5.907], [1.951, 6.93, 5.907], [-5.877, 6.937, 5.878], [-1.975, 6.93, 5.864], [-3.923, 4.132, 7.782], [-0.025, 9.683, 7.806], [0.004, 4.144, 7.808], [-1.998, 8.337, 7.807], [1.967, 2.789, 7.828], [3.905, 4.211, 7.901], [1.962, 8.321, 7.886], [-1.971, 2.757, 7.901], [-3.967, 5.574, 9.664], [-1.96, 6.842, 9.66], [-0.011, 11.141, 9.69], [0.052, 5.576, 9.705], [-5.909, 6.944, 9.76], [1.95, 6.986, 9.914], [3.894, 5.524, 9.976], [5.857, 6.951, 9.945], [-0.092, 9.647, 11.523], [-3.905, 4.224, 11.606], [3.808, 3.662, 11.605], [-1.874, 8.092, 11.658], [0.196, 4.356, 11.684], [-1.805, 3.093, 11.738], [1.69, 2.482, 11.891], [1.983, 8.438, 11.915], [6.839, 5.416, 13.609], [-4.703, 5.329, 14.037], [2.745, 6.859, 14.105], [-1.104, 7.088, 13.903], [3.276, 3.495, 14.412], [-1.458, 3.073, 14.308], [1.104, 1.712, 14.421], [0.952, 9.212, 14.337], [0.81, 4.725, 14.272], [-5.828, 5.293, 16.676], [1.982, 7.237, 16.695], [2.038, 3.215, 16.856], [-0.09, 9.027, 16.89], [-0.088, 1.498, 17.035], [-0.027, 5.235, 16.866], [-3.739, 7.026, 17.54], [3.937, 5.266, 17.548], [-3.866, 3.394, 17.533], [1.591, 7.089, 19.597], [-6.181, 5.234, 19.6], [1.614, 3.388, 19.696], [-2.148, 1.549, 20.413], [-2.166, 5.18, 20.448], [-2.194, 8.978, 20.418], [-4.187, 7.076, 20.434], [3.616, 5.297, 20.453], [-4.23, 3.336, 20.498], [-5.182, 7.05, 22.88], [2.428, 5.307, 22.861], [2.334, 8.877, 22.862], [4.622, 7.197, 23.092], [-3.219, 4.862, 23.084], [-3.209, 9.215, 23.102], [-1.247, 7.066, 23.308], [6.82, 5.308, 23.315], [-0.93, 3.331, 23.319], [-2.214, 7.058, 25.76], [5.617, 5.283, 25.718], [-2.192, 3.353, 25.693], [3.564, 7.103, 25.778], [-4.249, 5.194, 25.755], [3.601, 3.402, 25.742], [-0.161, 1.536, 26.501], [-0.197, 5.229, 26.551], [-0.254, 8.94, 26.587], [-2.604, 7.106, 28.705], [5.159, 5.201, 28.628], [-2.522, 3.403, 28.614]]}}], "notes_on_the_results": {"notes": ["the relaxation of cell 1 stopped before it had settled, so those values aren't a fully relaxed interface's"]}, "run_times": ["structure search with the learned potential PET-MAD (167 atoms): 656 s on 16 vCPUs (AMD EPYC).", "r²SCAN relaxation in our DFT code (167 atoms): 1,380 s on 16 vCPUs (Intel Xeon).", "r²SCAN single point in our DFT code (167 atoms): 454 s on 60 vCPUs (AMD EPYC)."]}